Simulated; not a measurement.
{"formula": "CuMg14FeO16", "space_group": "Pmmm", "property": "magnetic moments under pressure", "method": {"name": "r²SCAN+U (U = 2.5 eV on Fe), from cells of slightly less and more volume with the shape and atoms relaxed, at 0 K", "program": "dft", "known_error": "In our tests of r²SCAN on three strongly magnetic metals, the net moment's fall with pressure was within 12% of the measured one in two of them, but three times too small in YFe₂, and in 29 crystals whose d ln m/d ln V was 1 or more, another meta-GGA found no magnetic order in half, and typically differed by a factor of two in the rest."}, "notes": ["The remaining notes are on the crystal's structure and ground state.", "r²SCAN binds monovalent Cu in oxides too weakly against divalent Cu and the metal, by about 0.1 eV for each Cu atom in our test against measurement. So it makes Cu₂O unstable against CuO and Cu, though the real one is stable.", "r²SCAN+U can choose the wrong magnetic order, or give one to a crystal that really has none."], "caution": "The crystal's structure or ground state is in some doubt; see the notes after the results.", "structure": {"cell": {"a": 4.201, "b": 8.446, "c": 8.447}, "sites": [["Cu", "1a", 0, 0, 0], ["Mg", "1e", 0, 0.5, 0], ["Mg", "1g", 0, 0.5, 0.5], ["Mg", "2o", 0.5, 0.2488, 0], ["Mg", "2p", 0.5, 0.2511, 0.5], ["Mg", "2s", 0.5, 0, 0.2473], ["Mg", "2t", 0.5, 0.5, 0.2494], ["Mg", "4u", 0, 0.2503, 0.2485], ["Fe", "1c", 0, 0, 0.5], ["O", "1b", 0.5, 0, 0], ["O", "1d", 0.5, 0, 0.5], ["O", "1f", 0.5, 0.5, 0], ["O", "1h", 0.5, 0.5, 0.5], ["O", "2m", 0, 0.2543, 0], ["O", "2n", 0, 0.2553, 0.5], ["O", "2q", 0, 0, 0.2611], ["O", "2r", 0, 0.5, 0.2498], ["O", "4v", 0.5, 0.2487, 0.2499]], "relaxed_in": "r²SCAN+U (U = 2.5 eV on Fe)", "starting_structure": "a calculated one from the Materials Project"}, "values": {"log_moment_slope_with_log_volume": 0.35, "hydrostatic_bulk_modulus_GPa": 167}, "ground_state": {"method": "r²SCAN+U", "program": "dft", "energy_above_hull_meV_per_atom": 35, "magnetic_order": "ferrimagnetic", "kind_of_order_is_decided_in_this_method": false}, "notes_on_the_results": {"notes": ["With 2% less and more volume (steps of 0.02 in ln V), and the shape and atoms relaxed, in the same magnetic order, the pressure changes by +3.49 and −3.21 GPa, which is a bulk modulus of 167 GPa. Each 1% of volume changes a by 0.31%, b by 0.32% and c by 0.37%.", "The integral of the spin density's size, which is 0.15 μB per atom, changes by −0.67% when squeezed and by +0.73% when stretched, so d ln m/d ln V is 0.35. The net moment changes by −0.069 and +0.083 μB per formula unit.", "The remaining notes are on the crystal's structure and ground state.", "The magnetic order is undecided, since the lowest states are too close to rank with confidence.", "The ground state's Fermi level lies about 0.8 eV below a gap of about 1.4 eV, with 1 hole between them for every 32 atoms.", "The crystal comes out as a metal with its U, which suits insulators: a U favours moments, and an order of charges or orbitals that would open a gap can be missed."]}, "run_times": {"this_property": ["r²SCAN+U relaxation in a fixed cell, 6 runs (32 atoms, 300 k-points, spin-polarised): from 44 s (3 steps) to 4.2 min (7 steps) on 16 vCPUs, summing to 12 min."]}}